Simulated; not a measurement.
{"formula": "BaLaAlO4", "space_group": "P2_12_12_1", "property": "Seebeck coefficient against doping and temperature", "of": {"carriers": "holes"}, "method": {"name": "Boltzmann equation at a constant relaxation time, on HSE06's bands with spin–orbit coupling, as our own script fitted them to its levels and r²SCAN's", "program": "The DFT code and BoltzTraP2 26.3.1", "known_error": "In our only tests with gaps over 1 eV in r²SCAN, on three oxides and TiCoSb, whose gaps reach 2.2 eV, it fell short of all 14 measured coefficients, typically by a third. Our checks add no k-points between the lines that a note describes, so a value can occasionally be off by several times what they show, above all where many bands cross near an edge, as in a supercell."}, "notes": ["Each mass is that of one parabolic band with as many holes and the same conductivity or Seebeck coefficient.", "The values without an axis are for grains of all orientations side by side.", "While one sign of carrier conducts, the coefficient depends on how the relaxation time changes with energy, and not on its length. The second set of values has scattering in proportion to the density of states, which in doped crystals missed measurements by more, nearly always falling short, and sometimes had the wrong sign.", "Doping only moves the Fermi level in the static crystal's bands, which is crude at 10²¹ per cm³. Phonon drag and polarons are left out, and whether the crystal can be so doped or so heated isn't calculated.", "The remaining notes are on the crystal's structure and ground state.", "The gap in r²SCAN is typically 20 to 30% too narrow, by our tests."], "caution": "Some of these results are doubtful; see the notes after them.", "values": {"net_doping_per_cm3": [1e+18, 1e+19, 1e+20, 1e+21], "seebeck_coefficient_microvolt_per_K": {"300 K": [745, 547, 348, 153], "600 K": [802, 604, 406, 208], "900 K": [838, 640, 442, 244]}, "seebeck_coefficient_with_scattering_by_density_of_states_microvolt_per_K": {"300 K": [726, 527, 329, 134], "600 K": [784, 586, 387, 190], "900 K": [818, 620, 422, 224]}, "seebeck_coefficient_by_axis_microvolt_per_K": {"a": {"300 K": [729, 531, 333, 145], "600 K": [823, 625, 427, 236], "900 K": [878, 680, 482, 287]}, "b": {"300 K": [753, 555, 356, 158], "600 K": [798, 599, 401, 200], "900 K": [822, 624, 425, 225]}, "c": {"300 K": [740, 541, 342, 144], "600 K": [791, 593, 394, 196], "900 K": [829, 631, 432, 235]}}, "conductivity_over_relaxation_time_1e18_per_ohm_m_s": {"300 K": [0.007, 0.07, 0.7, 6.4], "600 K": [0.0053, 0.053, 0.53, 5.0], "900 K": [0.0042, 0.042, 0.42, 4.0]}, "conductivity_over_relaxation_time_by_axis_1e18_per_ohm_m_s": {"a": {"300 K": [0.0048, 0.048, 0.47, 4.0], "600 K": [0.0037, 0.037, 0.37, 3.5], "900 K": [0.0034, 0.034, 0.34, 3.3]}, "b": {"300 K": [0.012, 0.12, 1.2, 12], "600 K": [0.0096, 0.096, 0.95, 8.9], "900 K": [0.0073, 0.072, 0.72, 6.8]}, "c": {"300 K": [0.0039, 0.039, 0.39, 3.5], "600 K": [0.0028, 0.028, 0.27, 2.5], "900 K": [0.0021, 0.021, 0.21, 1.9]}}, "fermi_level_below_the_valence_band_top_eV": {"300 K": [-0.17, -0.11, -0.05, 0.02], "600 K": [-0.39, -0.27, -0.15, -0.02], "900 K": [-0.62, -0.45, -0.27, -0.08]}, "conductivity_mass_in_electron_masses": {"300 K": [4.0, 4.0, 4.0, 4.4], "600 K": [5.3, 5.3, 5.3, 5.7], "900 K": [6.6, 6.6, 6.7, 7.0]}, "seebeck_mass_in_electron_masses": {"300 K": [7.0, 7.0, 6.9, 6.3], "600 K": [5.5, 5.5, 5.4, 5.1], "900 K": [4.8, 4.8, 4.8, 4.6]}, "highest_power_factor_over_relaxation_time_1e10_W_per_m_K2_s": {"300 K": 15, "600 K": 22, "900 K": 24}, "doping_at_that_power_factor_per_cm3": {"300 K": 7e+20, "600 K": 1e+21, "900 K": 1e+21}, "seebeck_coefficient_at_that_power_factor_microvolt_per_K": {"300 K": 178, "600 K": 208, "900 K": 244}, "gap_of_these_bands_eV": 6.06}, "structure": {"cell": {"a": 5.831, "b": 7.279, "c": 9.86}, "sites": [["Ba", "4a", 0.0126, 0.0859, 0.419], ["La", "4a", 0.0157, 0.2472, 0.8028], ["Al", "4a", 0.0174, 0.5271, 0.4161], ["O", "4a", 0.0053, 0.4154, 0.5753], ["O", "4a", 0.1177, 0.7496, 0.4492], ["O", "4a", 0.2414, 0.4359, 0.3159], ["O", "4a", 0.2409, 0.9874, 0.1726]], "relaxed_in": "r²SCAN", "starting_structure": "a calculated one from the Materials Project"}, "ground_state": {"method": "r²SCAN", "program": "dft", "energy_above_hull_meV_per_atom": 0, "magnetic_order": "none"}, "notes_on_the_results": {"notes": ["The bands are r²SCAN's, corrected by a fit to HSE06's own levels at 48 k-points. Near the edges the fit misses a point that is left out of it by about 9 meV, on average.", "The bands have a gap of 6.06 eV, against a gap of 5.03 eV in r²SCAN with spin–orbit coupling. HSE06 places f bands only roughly, so these results would be unreliable if the narrow f bands of La lay near a band edge, which this calculation doesn't tell.", "Within 0.3 eV of their top, the valence bands have maxima at the zone-boundary point k = (0.5, 0, 0.5) (one valley, shared by 2 bands), at Γ (one valley, shared by 3 bands of one spin, 0.05 eV lower), at a point near k = (0.17, 0.5, 0) (2 valleys, in one spin–orbit branch, 0.14 eV lower), at Γ (one valley, 0.16 eV lower) and further off at other points. Here k is in the reciprocal axes of the conventional cell. Valleys with a barrier of under 15 meV between them count as one. Where the coupling parts the spins, a valley that is named for a point may lie beside it. Where two bands cross, the interpolation can make the crossing look like a valley.", "The sums count the calculated bands' states within 1.2 eV of the band edges, with BoltzTraP2's limit on the Fermi function's argument (fd._FD_XMAX) set to 60. For the second set, our script finds the mean squared velocity at each energy in bins of 0.005 meV, on up to eight randomly shifted k-meshes.", "BoltzTraP2 interpolated the bands from 272 k-points that symmetry leaves distinct, and misses further points near the edges by about 1 meV. The crystal's lattice planes lie up to 9.9 Å apart, so each k-point near a band edge was put on a line of 12 across the zone, at right angles to those planes. As a check, the sums were repeated with lines of half as many, and with a Fourier series that is smoother from one line to the next, each time with other random shifts. That changes the given tables of Seebeck coefficients and conductivities by 4% or less, with a coefficient's size taken as at least 86 μV/K and at most 500.", "The highest power factor is sought among the dopings of 10¹⁷ to 10²¹ per cm³ that give the coefficient the carriers' own sign, and leave the Fermi level within 0.5 eV of the gap. At 600 and 900 K it is still rising at one of those limits."]}, "run_times": {"this_property": ["r²SCAN+SOC single point with band energies, 6 runs (28 atoms, 24 k-points): from 28 s (bands at 6 k-points) to 84 s (bands at 48 k-points) on 16 vCPUs (AMD EPYC), summing to 5.2 min.", "Gaussian-process model of a hybrid's correction to the bands, 4 runs: 1 to 3 s each on 4 vCPUs (Intel Xeon), summing to 7 s.", "HSE06+SOC single point with band energies, 6 runs (28 atoms, 12 k-points, light settings): from 2.0 min (bands at 6 k-points) to 4.0 min (bands at 9 k-points) on 32 vCPUs (AMD EPYC), summing to 18 min.", "r²SCAN+SOC single point with band energies, 3 runs (28 atoms, 24 k-points): from 93 s (bands at 54 k-points) to 2.9 min (bands at 55 k-points) on 16 vCPUs (Intel Xeon), summing to 6.3 min.", "BoltzTraP2, band interpolation and Boltzmann transport, 3 runs (28 atoms, 100 bands): from 88 s (148 irreducible k-points) to 2.2 min (272 irreducible k-points) on 4 vCPUs, summing to 5.5 min.", "BoltzTraP2, band interpolation and search for valleys (28 atoms, 100 bands, 114 irreducible k-points): 4 s on 4 vCPUs (Intel Xeon).", "Together these used 13 vCPU-hours."]}}